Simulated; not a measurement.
{"formula": "C15H14Br2O4", "space_group": "P-1", "property": "refractive index and optical absorption", "method": {"name": "r²SCAN+rVV10 by independent particles, moved to HSE06's gap, without excitons, local fields, phonons or spin–orbit coupling", "program": "dft", "known_error": "In our tests on three crystals of molecules or rare-gas atoms the refractive index was 6 to 9% too high, partly because their relaxed cells are denser than the measured ones."}, "notes": ["Local fields, which are strong in a molecule or a molecular ion, would lower the index most along its bonds, and can halve the birefringence, though they hardly changed a carbonate's.", "The onsets rest on HSE06's gap, which is too narrow in such crystals, and leave out excitons, which lower a real edge and so take back much of that error, or reverse it. In our two tests, that gap lay 0.3 and 0.4 eV above the measured edge of absorption.", "Coordinates of k are in the reciprocal axes of the conventional cell.", "The remaining notes are on the crystal's structure and ground state.", "In a crystal of molecules, the gap in r²SCAN+rVV10 was typically 35 to 45% narrower than by G₀W₀ in our tests."], "values": {"refractive_index_at_long_wavelengths": 1.82, "electronic_permittivity": 3.31, "refractive_index_at_589_nm": 1.9, "refractive_index_at_589_nm_by_polarisation": {"nearly perpendicular to the bc plane": 1.65, "at 26° from c": 1.83, "at 40° from b": 2.17}, "birefringence_at_long_wavelengths": 0.389, "birefringence_at_589_nm": 0.521, "abbe_number": 11, "onset_of_direct_absorption_at_1_per_μm_eV": 3.43, "onset_above_band_gap_eV": 0.04, "onset_of_direct_absorption_at_10_per_μm_eV": 3.43, "direct_absorption_at_589_nm_per_μm": 0, "efficiency_of_an_ideal_solar_cell_0.5_μm_thick_by_direct_absorption_percent": 1.5}, "structure": {"cell": {"a": 6.926, "b": 8.424, "c": 13.099, "alpha": 104.62, "beta": 92.72, "gamma": 104.07}, "sites": [["C", "2i", 0.0725, 0.283, 0.0856], ["C", "2i", 0.2027, 0.8142, 0.1829], ["C", "2i", 0.2368, 0.6448, 0.6097], ["C", "2i", 0.2428, 0.3653, 0.4893], ["C", "2i", 0.2475, 0.5383, 0.5084], ["C", "2i", 0.2519, 0.8118, 0.6221], ["C", "2i", 0.2618, 0.2717, 0.3898], ["C", "2i", 0.2706, 0.6114, 0.4235], ["C", "2i", 0.2735, 0.8883, 0.5348], ["C", "2i", 0.2882, 0.3492, 0.3064], ["C", "2i", 0.2926, 0.5203, 0.3218], ["C", "2i", 0.2954, 0.3095, 0.1186], ["C", "2i", 0.3333, 0.6099, 0.2369], ["C", "2i", 0.3818, 0.1954, 0.0347], ["C", "2i", 0.4012, 0.4988, 0.1413], ["H", "2i", -0.0002, 0.1468, 0.0623], ["H", "2i", -0.0002, 0.3447, 0.15], ["H", "2i", 0.0605, 0.8409, 0.1655], ["H", "2i", 0.0531, 0.3346, 0.0184], ["H", "2i", 0.2202, 0.5911, 0.6768], ["H", "2i", 0.2253, 0.3056, 0.5537], ["H", "2i", 0.2886, 0.8147, 0.1146], ["H", "2i", 0.2889, 0.9132, 0.2519], ["H", "2i", 0.2586, 0.1389, 0.3754], ["H", "2i", 0.2957, 0.0636, 0.0218], ["H", "2i", 0.3709, 0.2298, 0.96], ["H", "2i", 0.376, 0.5407, 0.0707], ["H", "2i", 0.4521, 0.7277, 0.2696], ["H", "2i", 0.4623, 0.7943, 0.9406], ["O", "2i", 0.1571, 0.653, 0.2045], ["O", "2i", 0.2766, 0.7777, 0.4371], ["O", "2i", 0.287, 0.035, 0.5377], ["O", "2i", 0.3165, 0.2509, 0.2125], ["Br", "2i", 0.2435, 0.9587, 0.7556], ["Br", "2i", 0.3033, 0.4568, 0.8339]], "relaxed_in": "r²SCAN+rVV10", "starting_structure": "a measured one from the Crystallography Open Database"}, "ground_state": {"method": "r²SCAN+rVV10", "program": "dft", "energy_above_hull_meV_per_atom": 236, "magnetic_order": "none"}, "notes_on_the_results": {"notes": ["Every transition is moved up by 0.69 eV, which makes the least direct gap 3.43 eV, as in HSE06. The band gap in HSE06 is 3.39 eV, and without phonons nothing is absorbed between the two.", "The transition across r²SCAN+rVV10's least direct gap, at a point near k = (0.17, 0.4, −0.06), is allowed: its Kane energy 2|p|²/m is 1.34 eV, as a mean over polarisations.", "Some polarisation reaches 1 per μm at 3.43 eV, and each has done so by 4.32 eV. But they don't all reach it at once until 4.62 eV.", "Up to 10 eV, the mean ε₂, smoothed by 0.1 eV, has 8 peaks, of which the lowest in energy and the most prominent are 3.8 at 3.5 eV, 1.9 at 5.6 eV, 1.9 at 6.1 eV and 2.7 at 9.3 eV.", "The remaining notes are on the crystal's structure and ground state.", "Its volume ends 6% smaller than in the measured structure from which it began. The calculation leaves out thermal and zero-point expansion."]}, "run_times": {"this_property": ["HSE06 single point with band energies (70 atoms, 12 k-points, bands at 8 k-points): 45 s on 32 vCPUs (Intel Xeon).", "r²SCAN+rVV10 single point with independent-particle optics (70 atoms, 24 k-points, 12-point k-mesh for the optics, 283 bands, k·p interpolation between the k-points): 80 s on 16 vCPUs (Intel Xeon).", "r²SCAN+rVV10 single point with independent-particle optics (70 atoms, 24 k-points, 1 k-point for the optics, 99 empty bands): 52 s on 16 vCPUs (Intel Xeon).", "Together these used 59 vCPU-minutes."]}}